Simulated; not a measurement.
{"film": "amorphous In–Si oxide (In:Si = 14:1)", "atoms_in_a_cell": {"In": 56, "Si": 4, "O": 92}, "method": "Plane-wave PAW calculations in our DFT code, on periodic amorphous cells of 52 to 72 metal atoms, which a learned potential quenched and r²SCAN relaxed. The other methods are single points there, and the nuclei are at rest. DD-PBE0 has 1/ε∞ of exact exchange, and HISS is a double range-separated hybrid. DD-RSH-CAM has Thomas and Fermi's range here, counting any filled outer d shells, which isn't fitted to ε(q) as the published method's is. In the gaps that share is 0.252 and that range 1.27 Å⁻¹, while for ε∞ DD-PBE0's share is 1.11 over r²SCAN's ε∞ of the cell. The structures are from the one k-point (¼, ¼, ¼), and the levels and masses from a 2×2×2 mesh that includes Γ. Permittivities are by perturbation theory, with the field on a shifted 2×2×2 mesh in r²SCAN, and at that one k-point in DD-PBE0, which lowered a hybrid's ε∞ by 1% in a cell of InGaZnO₄. The middle of the smooth cutoff is at 540 eV, or 510 in the hybrids and 570 in TASK, and the ageing's trials were at 330.", "film's_making": "The film is modelled by 6 cubic and periodic cells of 152 atoms, with no surface and no hydrogen of their own. They're fully oxidised (In at +3, Si at +4), so no cation dopes them, and they have no carriers. A learned potential cooled each from a melt, at 30 K/ps from 1,900 to 700 K, at no pressure. Its cations began mixed at random, and cells so small can't show whether they would separate. 1 more of this film's cells was dropped for beginning to crystallise. r²SCAN relaxed the cells to zero pressure, though a cube keeps a shear stress, mostly of 1 to 2 GPa, and aged them: it put a vacancy (neutral, and +2) or a proton at each O, or a hydride beside each metal atom, relaxed, undid that and relaxed again, and kept forms that were over 0.04 eV lower with no O–O or metal–metal bond. A wider search can still find lower ones. A sputtered or ALD film isn't made so, and its structure may differ.", "definitions": "The gap is from the highest filled level to the lowest empty one. The former is a localised tail state, so it isn't a Tauc gap. An edge's zero is the electrostatic potential within 0.5 Å of the O nuclei, less the free atom's, as a mean. It depends on the PAW datasets, so only changes between films in one method mean anything. Those aren't band offsets, since the zero moves with O's neighbours, as a core level does. The mass is the mean of three at the conduction band's minimum, with no carriers. The ions' part is harmonic and at fixed strain, and one soft mode can raise it greatly, so a film's is its cells' median. A metal atom is bonded to each O within 2.65 Å for In and 2.15 Å for Si. The number of atoms that a state is spread over is the inverse of the sum of their shares' squares. Bragg strength is the mean of the three largest |⟨exp(ik·r)⟩|², and crystal-like atoms are counted by Steinhardt's q₆, each for the more ordered of the cations and the anions. A cell that passed 0.35 or 25% was dropped.", "known_errors": "The following tests are of the same methods in amorphous In–Ga–Zn oxides, and not in this film. In one cell of InGaZnO₄, Γ alone gave gaps within 0.05 eV (1.1%) of this mesh's in r²SCAN, TASK, HSE06, PBE0, DD-RSH-CAM and G₀W₀, and finer meshes raised r²SCAN's ε∞ by 0.4%. G₀W₀'s gap there, at Γ, was 21% wider from HSE06 than from r²SCAN. Before any ageing, eight cells of InGaZnO₄ that were three times as large had mean gaps at Γ 11 ± 4% narrower in r²SCAN and 7 ± 2% in HSE06 than eight of 168 atoms (with standard errors). So the gap isn't converged in size, probably since a larger cell holds a deeper tail state. In r²SCAN those cells were 1.3 ± 0.8% denser, and their mean bonds 0.1 to 0.2% longer. For ten cells drawn at random across the films, r²SCAN in VASP (at 600 eV, with its own PAW datasets) gave gaps at Γ 1.2 to 2.7% narrower than our DFT code's, and pressures of 0.8 to 1.1 GPa, which our DFT code's stiffnesses turn into 0.8 to 1.2% more volume. With harder datasets, at 750 eV and Γ alone, one of them had −0.6 GPa.", "lab_check": "Measured amorphous oxides with Sn, Si or Mg were compared with the nearest of our films, or with a mean of two. Films with W, Al, Hf or any other added cation weren't checked, nor were any masses, edges or permittivities. Four densities, of In–Si and In–Sn oxides, were 7.2% off in r²SCAN (root mean square), and their changes by 60% of the measured ones, which misses our bars of 5 and 50%. In–Si's three were 5 to 9% too high and In–Sn's 4% too low, but they were measured in different ways. With no bar set, ours were 16 and 21% denser than an ALD Sn–Zn oxide and SnO₂ from solution. The peaks of nine In–O, Sn–O and Zn–O bond lengths were 0.8% off (root mean square), within our bar of 2%. Against six measured gaps of oxides with Sn or Mg, HSE06's were 17 to 45% too narrow (31% on average), which misses our bar of 15%, r²SCAN's 63% and TASK's 36%, while DD-RSH-CAM's were on average 18% too wide. HISS's and DD-PBE0's were 12 and 15% off, either way (root mean squares). No method gave the changes from film to film better than guessing none, though the papers' ways of reading a gap differ by about as much as their films do. A measured gap is an extrapolated onset, which leaves out the tail states that set these.", "cell": 3, "structure_in_r²SCAN": {"cube's_side_Å": 12.5708, "positions_Å": ["In 0.321 4.702 12.343", "In 8.308 8.632 1.802", "In 3.143 12.314 1.290", "In 6.917 7.815 5.652", "In 8.146 2.341 2.760", "In 11.434 7.924 8.791", "In 5.920 6.792 11.792", "In 5.098 2.401 7.521", "In 12.157 1.801 10.180", "In 10.316 6.099 6.469", "In 10.365 0.219 4.453", "In 9.596 8.106 11.329", "In 8.078 6.900 9.067", "In 3.776 9.796 5.965", "In 11.782 11.503 8.589", "In 11.796 10.332 2.307", "In 7.869 4.080 6.888", "In 0.231 10.000 5.766", "In 4.579 5.756 7.802", "In 1.984 0.324 7.425", "In 9.879 4.217 9.622", "In 1.973 9.259 8.616", "In 2.235 3.451 2.943", "In 2.827 3.227 9.552", "In 5.145 3.361 0.897", "In 7.548 1.256 5.700", "In 2.677 6.526 1.033", "In 5.354 11.743 7.813", "In 0.294 8.706 11.728", "In 2.335 6.475 10.384", "In 5.317 8.479 9.032", "In 8.622 5.044 0.229", "In 12.034 1.173 1.226", "In 1.969 3.612 6.051", "In 5.292 0.608 10.955", "In 4.940 9.593 2.932", "In 1.642 11.935 10.925", "In 9.916 8.987 4.677", "In 8.582 5.649 3.681", "In 3.577 6.384 4.864", "In 6.539 3.680 10.306", "In 4.073 0.532 4.503", "In 2.248 2.301 12.301", "In 3.922 9.653 11.978", "In 5.654 3.752 4.441", "In 0.900 0.624 4.142", "In 8.509 9.859 7.883", "In 10.607 11.186 11.758", "In 7.436 10.514 11.017", "In 6.729 12.091 1.643", "In 11.080 2.181 7.127", "In 8.477 0.523 8.861", "In 11.521 3.304 3.867", "In 8.781 1.417 11.892", "In 12.491 6.342 4.203", "In 7.126 11.001 4.574", "Si 0.209 4.762 8.420", "Si 10.958 6.665 1.222", "Si 1.915 8.676 3.266", "Si 5.561 6.409 2.349", "O 10.170 1.998 9.274", "O 5.374 1.836 5.474", "O 4.549 7.445 3.102", "O 3.090 9.568 3.944", "O 6.296 11.804 12.201", "O 8.216 5.972 5.910", "O 6.392 4.604 12.166", "O 7.626 1.268 1.037", "O 0.984 11.969 5.845", "O 8.289 9.671 5.769", "O 10.970 10.792 5.042", "O 6.778 12.013 6.350", "O 12.490 0.915 8.132", "O 0.791 7.861 9.694", "O 11.153 9.409 10.474", "O 8.214 0.155 3.874", "O 9.979 4.110 7.334", "O 1.618 4.812 1.490", "O 3.460 7.416 8.896", "O 2.054 9.781 11.083", "O 2.925 5.343 6.562", "O 7.013 10.145 2.484", "O 12.243 10.408 0.323", "O 6.473 7.311 1.325", "O 0.753 4.433 4.428", "O 11.916 1.726 5.201", "O 1.780 1.569 10.301", "O 1.743 4.999 8.914", "O 5.744 4.321 6.597", "O 0.230 3.595 7.286", "O 0.528 9.442 3.653", "O 8.335 8.947 9.847", "O 11.936 12.321 2.888", "O 9.052 3.503 11.459", "O 6.384 5.625 3.511", "O 12.098 12.230 10.567", "O 10.089 6.436 9.901", "O 10.437 0.479 0.220", "O 1.658 11.382 8.844", "O 7.142 1.663 10.459", "O 9.971 9.562 2.683", "O 1.973 9.036 6.532", "O 7.028 11.319 9.016", "O 3.346 2.209 1.519", "O 9.747 11.501 8.199", "O 12.066 6.075 7.787", "O 3.765 11.981 6.309", "O 8.929 12.122 10.821", "O 2.308 4.279 11.373", "O 9.649 7.822 7.638", "O 10.193 1.957 3.006", "O 4.181 10.463 1.253", "O 11.158 7.796 0.084", "O 5.435 11.999 3.319", "O 8.800 9.720 12.536", "O 4.498 2.429 11.632", "O 7.285 2.076 7.695", "O 4.710 0.794 8.923", "O 7.872 4.709 8.987", "O 3.726 4.475 4.024", "O 4.754 3.922 9.090", "O 2.867 2.301 7.558", "O 1.847 7.217 4.043", "O 1.365 0.359 0.340", "O 8.513 4.277 2.114", "O 6.947 8.300 7.727", "O 2.113 8.431 1.685", "O 4.231 9.975 8.108", "O 10.583 5.136 4.428", "O 11.001 5.190 0.506", "O 12.043 6.940 2.336", "O 2.589 12.346 3.230", "O 5.987 2.690 2.656", "O 0.451 2.317 2.643", "O 12.560 2.621 12.186", "O 8.215 7.750 3.897", "O 2.445 2.048 4.712", "O 3.627 12.011 11.695", "O 5.696 9.114 11.023", "O 5.954 6.510 9.594", "O 11.398 7.675 5.391", "O 4.948 7.194 6.205", "O 9.546 1.033 6.283", "O 8.029 6.697 11.612", "O 4.583 5.434 1.450", "O 1.102 6.698 12.083", "O 12.228 9.656 7.785", "O 3.835 7.311 11.949", "O 9.370 6.760 1.651", "O 12.023 4.112 9.757", "O 5.625 9.534 4.966", "O 7.792 3.230 4.820"], "greatest_shear_stress_from_being_held_cubic_GPa": 1.9}, "network_in_r²SCAN": {"percent_of_atoms_by_their_number_of_bonds": {"In": {"4": 5, "5": 38, "6": 54, "7": 4}, "Si": {"4": 100}, "O": {"2": 2, "3": 40, "4": 58}}, "bonds'_quartiles_Å": {"In–O": [2.11, 2.168, 2.234], "Si–O": [1.623, 1.63, 1.643]}, "percent_of_linked_polyhedra_that_share": {"a corner": 72, "an edge": 27, "a face": 1}, "radius_of_a_cell's_widest_void_to_the_nuclei_Å": 2.4, "Bragg_strength": 0.17, "percent_of_crystal-like_atoms": 2, "mean_Bader_charges_e": {"In": 1.94, "Si": 3.31, "O": -1.33}}, "edge_states_in_HSE06": {"highest_filled": {"atoms_that_it_is_spread_over": 8, "percent_on": {"In": 5, "Si": 0, "O": 95}}, "lowest_empty": {"atoms_that_it_is_spread_over": 135, "percent_on": {"In": 47, "Si": 1, "O": 52}}}, "warnings_on_these_values": ["permittivities: soft_polar_mode", "DD-PBE0's ε∞: coarse_field_mesh"], "values": {"gap, in eV": {"r²SCAN": 1.12, "TASK": 2.04, "HSE06": 2.11, "HISS": 3.08, "DD-PBE0": 2.82, "DD-RSH-CAM": 3.55}, "valence edge against a reference at the O atoms, in eV": {"r²SCAN": -10.42, "TASK": -10.97, "HSE06": -11.16, "HISS": -12.23, "DD-PBE0": -11.59, "DD-RSH-CAM": -12.36}, "conduction edge against a reference at the O atoms, in eV": {"r²SCAN": -9.3, "TASK": -8.94, "HSE06": -9.06, "HISS": -9.16, "DD-PBE0": -8.77, "DD-RSH-CAM": -8.8}, "electron's effective mass, in m₀": {"r²SCAN": 0.203, "TASK": 0.252, "HSE06": 0.224}, "optical permittivity ε∞": {"r²SCAN": 4.41, "DD-PBE0": 3.99}, "ions' part of the static permittivity": {"r²SCAN": 12.5}, "density, in g/cm³": {"r²SCAN": 6.7}, "mean In–O bond, in Å": {"r²SCAN": 2.184}, "mean Si–O bond, in Å": {"r²SCAN": 1.631}, "mean number of bonds of In": {"r²SCAN": 5.55}, "mean number of bonds of Si": {"r²SCAN": 4.0}, "mean number of bonds of O": {"r²SCAN": 3.55}}, "ageing_in_r²SCAN": {"trials": 509, "distinct_lower_forms_found,_summed_over_their_rounds": 1, "lower_forms_taken": 1, "each_cell's_fall_in_energy_eV": [0.08], "like_trials_afterwards_at_random_sites": 24, "falls_of_over_0.04_eV_in_those": []}, "note_on_the_runs": "A run of the ageing, or of its test, holds up to about 50 relaxations, of which only the longest gives the steps and atoms below. A figure in a warning there is one run's.", "run_times": ["anneals by molecular dynamics, and relaxations with a learned potential, and not DFT, 3 runs (152 atoms): 90 to 925 s each on one shared H100.", "r²SCAN relaxation of the atoms and the volume, in our DFT code, 2 runs (152 atoms): 18 to 53 s each on 16 vCPUs (AMD EPYC).", "rough r²SCAN relaxations that age the cell, in our DFT code, 170 runs (151 to 153 atoms): 199 to 1,073 s each on 8 vCPUs (AMD EPYC, Intel Xeon).", "r²SCAN relaxations of the ageing's lower forms, in our DFT code (152 atoms): 35 s on 16 vCPUs (AMD EPYC).", "permittivities by perturbation theory, in r²SCAN and then DD-PBE0, in our DFT code (152 atoms): 71 s on one H100.", "single points in r²SCAN, TASK, HSE06, HISS, DD-PBE0, DD-RSH-CAM, with the search for lower states, in our DFT code (152 atoms): 7,784 s on 32 vCPUs (AMD EPYC).", "effective masses by perturbation theory, in r²SCAN, TASK and HSE06, in our DFT code (152 atoms): 20 s on one H100.", "r²SCAN relaxations that test the cell's ageing, in our DFT code (151 atoms): 1,716 s on 16 vCPUs (AMD EPYC)."]}